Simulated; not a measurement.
{"formula": "Ca3AuAl3Sn2", "space_group": "P-62m", "property": "orbital make-up of the electronic states", "method": {"name": "r²SCAN, with Löwdin's projections of the states", "program": "our DFT code", "known_error": "In our tests on 61 crystals, our DFT code and VASP agreed within 0.05 eV on a centre and 1 point on a share nine times in ten, but another choice of orbitals often changes a share by 10 to 60% of itself, and typically moves a centre by 0.1 eV, or by 0.3 for an early metal's d and 0.7 for a metal's p."}, "notes": ["Our DFT code projects the states on free atoms' orbitals, made orthogonal by Löwdin's method, and our own script averages over energy, so counts and shares are approximate.", "A shell's centre is the mean energy of the middle 80% of its filled states, over all its element's atoms, and its marks are the means around their 10% and 90% points. Its count includes its share of the bonds, so a formally empty shell has one too.", "Energies are from the Fermi level, and states are counted down to −12 eV, or −17 for Al 3p, Sn 5s and Sn 5p. A shell may have gaps between its marks, so its centre is a mean and needn't be a level. Weight in a distant band can pull a mark far out, and the centre too.", "Densities of states are of both spins, and are converged to about 5%, except beside narrow peaks and in dips. Those at the Fermi level are averaged over about 0.1 eV, so beside a steep edge they take in its tail.", "The rest of the states lies in shells that aren't named, such as most elements' outer s, or in no orbital, as between the atoms. Most metals' empty p shells aren't projected on, so their neighbours' counts and shares take in part of that weight.", "The empty d shell of Ca is projected on for the shares, and not for the counts.", "The d shell of Ca is wide enough to take in part of the neighbours' states, so its weight at the Fermi level can be too high.", "These states are calculated without spin–orbit coupling, which would split Au 5d and Sn 5p."], "values": {"filled_shells": {"Au 5d": {"electrons_per_atom": 9.6, "centre_eV": -5.54, "lower_mark_eV": -6.2, "upper_mark_eV": -4.6}, "Al 3p": {"electrons_per_atom": 2.5, "centre_eV": -3.34, "lower_mark_eV": -7.8, "upper_mark_eV": -0.9}, "Sn 5s": {"electrons_per_atom": 1.5, "centre_eV": -7.66, "lower_mark_eV": -9.1, "upper_mark_eV": -3.7}, "Sn 5p": {"electrons_per_atom": 3.6, "centre_eV": -2.35, "lower_mark_eV": -5.0, "upper_mark_eV": -0.9}}, "states_at_the_fermi_level_per_eV_per_atom": 0.17, "mean_states_per_eV_per_atom_in_ranges_from_the_fermi_level": {"−1.5 to 0 eV": 0.41, "−0.3 to 0 eV": 0.14, "0 to 0.3 eV": 0.25, "0 to 1.5 eV": 0.36}, "shares_at_the_fermi_level_percent": {"Al 3p": 27, "Ca 3d": 20, "Sn 5p": 19, "Au 5d": 5, "Sn 5s": 5, "the rest": 23}, "states_at_the_fermi_level_per_eV_per_atom_of_its_element": {"Ca 3d": 0.1, "Au 5d": 0.084, "Al 3p": 0.14, "Sn 5s": 0.04, "Sn 5p": 0.15}}, "structure": {"cell": {"a": 7.298, "c": 4.494}, "sites": [["Ca", "3f", 0.4145, 0, 0], ["Au", "1a", 0, 0, 0], ["Al", "3g", 0.7744, 0, 0.5], ["Sn", "2d", "1/3", "2/3", 0.5]], "relaxed_in": "r²SCAN", "starting_structure": "a calculated one from the Alexandria database"}, "ground_state": {"method": "r²SCAN", "program": "our DFT code", "energy_above_hull_meV_per_atom": 16, "magnetic_order": "none"}, "notes_on_the_results": {"notes": ["Within 1.5 eV of the Fermi level the density of states, per eV and atom and averaged over about 0.1 eV, is highest (0.72) at −0.95 eV. It stays above half of that from −2.98 to −0.73 eV, which reaches beyond those 1.5 eV. Within 1.5 eV of the Fermi level it is lowest (0.12) at −0.25 eV."]}, "run_times": {"this_property": ["Our DFT code, r²SCAN single point with density of states, 2 runs (9 atoms, 288 k-points, 1,815-point k-mesh for the density of states): 20 to 22 s each on 16 vCPUs (AMD EPYC).", "Of these, the runs added for the analysis of the shells (methods run: r²SCAN) used 5.3 vCPU-minutes.", "Of these, the runs added for the analysis of the Fermi level (methods run: r²SCAN) used 5.9 vCPU-minutes.", "A calculation may also rest on runs that weren't added for it."]}}